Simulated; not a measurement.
{"property": "how strain changes a hop's barrier", "host": "monoclinic ZrO2", "formula": "ZrO2", "defect": "an interstitial Au", "symbol": "Au_i", "method": "Plane-wave PAW DFT, in a supercell of 144 sites with one k-point away from Γ, Gaussian smearing of 0.01 eV and no symmetry, at 0 K and without vibrations, dispersion or spin–orbit coupling. The starts are the lowest form and the highest saddle of the lowest path for long-range travel that a search with elastic bands had found in r²SCAN, without strain and with an older build. r²SCAN relaxed the atoms to 0.005 eV/Å without strain, and to 0.01 at each strain of the series. The saddle, to twice those forces, came from a minimum-mode search that tested its curvature and order once but not its ends, and was mostly followed by relaxations across that mode and our own Newton steps along it. HSE06 and PBEsol each moved the atoms again, without strain. Each method has its own lattice and elastic constants, and its cutoff's middle is 570 eV in r²SCAN, 510 eV in HSE06 and 510 eV in PBEsol. Each relaxed cell was searched for lower electronic states. A strained one starts from the unstrained structure and magnetic order, so another form may come lower under strain. Dipoles come from the stress less the perfect supercell's, averaged over the defect's own symmetry. Charged formation energies have Kumagai and Oba's correction, with r²SCAN's static permittivity and its slope in the strain. Their dipoles take the band edge's own slope, in place of the program's estimated offset. A barrier is a plain difference of energies.", "known_error": "This kind missed its check against measurements. The main methods missed five measured migration volumes, all small, by 93% of their mean size on average. Only one was in a host with a gap, germanium, where r²SCAN has the right sign but over twice the size. No saddle's anisotropy was checked. A migration volume can depend on the supercell's size, mostly in oxides and Ge. In r²SCAN a larger supercell changed 13 of 77 migration volumes by over 10% and 0.5 Å³, with a median of 19% among those. Ten of them were among the 32 in oxides, and two among the five in Ge.", "definitions": "Strain and stress are positive in tension. The conventional cell's a lies along x and its b in the plane of x and y, and tensors are listed as xx, yy, zz, yz, xz and xy. The elastic dipole is minus the formation energy's slope in the strain, with the atoms' chemical potentials fixed. The relaxation volume is that energy's slope in the pressure, where 1 Å³ is 6.24 meV/GPa. It's the crystal's change of volume at a fixed number of sites. An atom's listed neighbours are only its nearest, and may leave out bonds that are over about a tenth longer. A charged defect's values depend on where its electrons go, and have the Fermi level tied to the valence band's top unless they name the conduction band. Where a strain splits either edge, dipoles and slopes take its mean. The barrier is the saddle's energy over the lowest form's, which needn't lie beside it, and leaves out the defect's formation. The migration dipole is the saddle's less the mean over the lowest form's orientations, and a positive migration volume means that pressure raises the barrier. Under biaxial strain the crystal is a film on the named plane with a free face, and under uniaxial stress a bar along the named direction with free sides, both by linear elasticity.", "notes": ["Another path's top lay within 0.15 eV of this saddle, and could come lower under strain.", "This charge needn't be the stable one at a given Fermi level.", "Without strain, one such path runs only within one plane, or any equivalent one, and the search found none as low that spreads further."], "host_crystal": {"space_group": "P2_1/c", "a_b_c_Å": {"r²SCAN": [5.153, 5.225, 5.33], "HSE06": [5.15, 5.197, 5.323], "PBEsol": [5.128, 5.211, 5.296]}, "β_in_r²SCAN_degrees": 99.4, "volume_per_atom_Å3": {"r²SCAN": 11.8, "HSE06": 11.71, "PBEsol": 11.63}, "bulk_modulus_GPa": {"r²SCAN": 176, "HSE06": 203, "PBEsol": 170}, "elastic_constants_in_r²SCAN_GPa": {"C11": 320, "C12": 175, "C13": 88, "C15": 48, "C22": 399, "C23": 166, "C25": -6, "C33": 248, "C35": 9, "C44": 86, "C46": -10, "C55": 89, "C66": 130}, "band_gap_eV": {"r²SCAN": 4.15, "HSE06": 5.3, "PBEsol": 3.59}, "gap_under_pressure_meV_per_GPa": {"r²SCAN": 0.8, "HSE06": -3.6, "PBEsol": 6.0}}, "lowest_form": {"charge": 3, "net_spin_μB": 0, "structure_in_r²SCAN": {"point_group_within_0.1_Å": "-1", "in_words": "One Au lies between the sites, with 4 O at 1.98 Å and 2 Zr at 2.67 Å. The host's other largest moves are Zr by 0.40 Å and Zr by 0.40 Å.", "nearest_atoms_Å": ["Au 0.00 0.00 0.00", "O 0.51 -1.71 -0.86", "O -0.51 1.71 0.86", "O 0.07 0.90 -1.76", "O -0.07 -0.90 1.76", "Zr -2.02 0.21 1.73", "Zr 2.02 -0.21 -1.73"]}, "Bader_charges_and_volumes_in_r²SCAN": "Au +1.04 e and 14.0 Å³; the perfect host's O -1.34 e and 12.7 Å³; the perfect host's Zr +2.69 e and 10.0 Å³", "elastic_dipole_eV": {"r²SCAN": [13.7, 22.3, 14.7, -1.1, -4.4, -1.3], "HSE06": [15.3, 22.5, 18.6, -0.9, -4.9, -1.6], "PBEsol": [11.8, 21.4, 12.4, -1.0, -3.6, -1.2]}, "relaxation_volume_Å3": {"r²SCAN": 14.3, "HSE06": 14.8, "PBEsol": 12.9}, "relaxation_volume_with_the_Fermi_level_at_the_conduction_band_Å3": {"r²SCAN": 14.6, "HSE06": 13.1, "PBEsol": 15.7}}, "saddle": {"charge": 3, "net_spin_μB": 0, "structure_in_r²SCAN": {"point_group_within_0.1_Å": "1", "in_words": "One Au lies between the sites, with 4 O at 1.97 to 2.13 Å and 3 Zr at 2.69 to 2.83 Å. One Zr lies between the sites, with 5 O at 1.94 to 2.19 Å and 1 Au at 2.73 Å. A site of Zr, which in the perfect crystal has 7 neighbours at a mean 2.16 Å, is empty, with 5 O at 2.14 to 2.25 Å and 2 O at 2.50 to 2.53 Å from its middle. The host's other largest moves are O by 0.63 Å, O by 0.49 Å, O by 0.48 Å and O by 0.44 Å.", "nearest_atoms_Å": ["Zr 0.36 -0.99 -0.71", "Au -0.12 1.39 0.54", "O 1.49 -1.72 0.67", "O -1.04 -2.17 -1.40", "O 0.48 0.37 2.11", "O 1.34 0.91 -0.71", "O -1.94 1.02 1.39", "O 1.65 -2.03 -1.93", "O -0.72 2.85 -0.88", "O -1.08 0.38 -1.63", "O -1.37 -1.96 1.34", "Zr -0.80 1.91 3.10", "Zr -2.70 2.31 -0.18"]}, "Bader_charges_and_volumes_in_r²SCAN": "Au +1.01 e and 14.2 Å³; Zr +2.61 e and 10.3 Å³", "elastic_dipole_eV": {"r²SCAN": [29.1, 31.5, 50.4, 8.8, 2.8, -4.2], "HSE06": [29.9, 30.8, 54.3, 9.0, 2.4, -4.9], "PBEsol": [26.5, 31.8, 45.6, 8.4, 3.3, -3.9]}, "relaxation_volume_Å3": {"r²SCAN": 36.6, "HSE06": 32.4, "PBEsol": 33.7}, "relaxation_volume_with_the_Fermi_level_at_the_conduction_band_Å3": {"r²SCAN": 37.0, "HSE06": 30.7, "PBEsol": 36.6}}, "hop": {"largest_moves_between_its_ends": "Zr by (1.1, -0.3, -1.5) Å and Au by (-0.6, -1.4, -0.1) Å", "barrier_eV": {"r²SCAN": 3.76, "HSE06": 3.68, "PBEsol": 3.74}, "migration_dipole_eV": {"r²SCAN": [15.4, 9.2, 35.7, 8.8, 7.2, -4.2], "HSE06": [14.6, 8.3, 35.6, 9.0, 7.2, -4.9], "PBEsol": [14.7, 10.4, 33.1, 8.4, 7.0, -3.9]}, "migration_volume_Å3": {"r²SCAN": 22.4, "HSE06": 17.6, "PBEsol": 20.9}, "slopes_of_the_barrier": {"meV_per_%_of_biaxial_strain": {"(0 0 1)": {"r²SCAN": 140, "HSE06": 140, "PBEsol": 95}}, "meV_per_%_of_strain_under_uniaxial_stress": {"[1 0 0]": {"r²SCAN": -57, "HSE06": -29, "PBEsol": -40}}}, "classical_rates_with_an_assumed_prefactor_of_1e13_per_s": {"at_400_°C": {"log10_of_hops_per_s": {"r²SCAN": -15.2, "HSE06": -14.5, "PBEsol": -15.0}, "factor_at_1_GPa_of_pressure": {"r²SCAN": 0.09, "HSE06": 0.15, "PBEsol": 0.11}, "range_of_the_methods_in_decades": 0.6}}}, "agreement_of_the_methods": "Each of the defect's volumes and slopes has 3 methods. Of the 7 that aren't close to zero, they agree on every sign, and their range is a median 17% of the largest size.", "series_in_r²SCAN": {"hydrostatic_pressure": {"volume_change_%": [-1.5, 0.0, 1.5], "pressure_GPa": [2.44, 0.0, -2.84], "lowest_form": {"mean_distance_from_Au_to_its_4_nearest_O_Å": [1.977, 1.979, 1.982]}, "saddle": {"mean_distance_from_Au_to_its_4_nearest_O_Å": [2.029, 2.029, 2.029]}, "barrier_eV": [4.119, 3.763, 3.408]}, "biaxial_strain_on_(0 0 1)": {"strain_%": [-2.0, -1.0, 0.0, 1.0, 2.0], "stress_GPa": [-7.99, -4.03, 0.0, 3.92, 7.67], "volume_change_per_unit_strain": 0.99, "lowest_form": {"mean_distance_from_Au_to_its_4_nearest_O_Å": [1.979, 1.979, 1.979, 1.979, 1.979]}, "saddle": {"mean_distance_from_Au_to_its_4_nearest_O_Å": [2.018, 2.025, 2.029, 2.028, 2.024]}, "barrier_eV": [3.297, 3.582, 3.763, 3.875, 3.939]}, "uniaxial_stress_along_[1 0 0]": {"strain_%": [-1.0, 0.0, 1.0], "stress_GPa": [-2.08, 0.0, 2.22], "volume_change_per_unit_strain": 0.52, "lowest_form": {"mean_distance_from_Au_to_its_4_nearest_O_Å": [1.98, 1.979, 1.979]}, "saddle": {"mean_distance_from_Au_to_its_4_nearest_O_Å": [2.028, 2.029, 2.03]}, "barrier_eV": [3.82, 3.763, 3.709]}}, "run_times": ["r²SCAN relaxation and search for lower states of the perfect supercell, in the DFT code (144 atoms): 147 s on 8 vCPUs (AMD EPYC).", "r²SCAN relaxation and search for lower states, in the DFT code (145 atoms): 270 s on 8 vCPUs (AMD EPYC).", "r²SCAN relaxations and searches for lower states under strain of the perfect supercell, in the DFT code, 3 runs (144 atoms): 333 to 593 s each on 8 vCPUs (AMD EPYC).", "r²SCAN relaxations and searches for lower states under strain, in the DFT code (145 atoms): 3,159 s on 8 vCPUs (Intel Xeon).", "r²SCAN saddle search and search for lower states, in the DFT code (145 atoms): 1,011 s on 8 vCPUs (AMD EPYC).", "r²SCAN saddle searches and searches for lower states under strain, in the DFT code (145 atoms): 3,090 s on 8 vCPUs (AMD EPYC).", "HSE06 relaxation and search for lower states of the perfect supercell, in the DFT code (144 atoms): 37 s on one H200.", "HSE06 relaxation and search for lower states, in the DFT code (145 atoms): 55 s on one H100.", "HSE06 saddle search and search for lower states, in the DFT code (145 atoms): 48 s on one H100.", "PBEsol relaxation and search for lower states of the perfect supercell, in the DFT code (144 atoms): 89 s on 8 vCPUs (AMD EPYC).", "PBEsol relaxation and search for lower states, in the DFT code (145 atoms): 273 s on 8 vCPUs (Intel Xeon).", "PBEsol saddle search and search for lower states, in the DFT code (145 atoms): 227 s on 8 vCPUs (AMD EPYC)."]}